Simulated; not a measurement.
{"formula": "Mg2Mn3VS8", "space_group": "C2/m", "property": "a calculation that gave no result", "of": {"calculation": "magnetocrystalline anisotropy", "settings": {"functional": "r2SCAN", "self-consistent": false}}, "method": {"name": "magnetocrystalline anisotropy, for the crystal as relaxed in r²SCAN", "program": "dft"}, "notes": ["The remaining notes are on the crystal's structure and ground state.", "r²SCAN can choose the wrong magnetic order, or give one to a crystal that really has none."], "caution": "The crystal's structure or ground state is in some doubt; see the notes after the results.", "structure": {"cell": {"a": 13.082, "b": 7.029, "c": 6.986, "beta": 122.07}, "sites": [["Mg", "4i", 0.3711, 0, 0.1139], ["Mn", "2a", 0, 0, 0], ["Mn", "4f", 0.25, 0.25, 0.5], ["V", "2c", 0, 0, 0.5], ["S", "4i", 0.2237, 0, 0.7061], ["S", "4i", 0.2413, 0, 0.2664], ["S", "8j", 0.0093, 0.2322, 0.253]], "relaxed_in": "r²SCAN", "starting_structure": "a calculated one from the Materials Project"}, "ground_state": {"method": "r²SCAN", "program": "dft", "energy_above_hull_meV_per_atom": 54, "magnetic_order": "ferrimagnetic"}, "notes_on_the_results": {"notes": ["The anisotropy is not settled, since the spins' response to spin–orbit coupling comes out unstable. An unstable response may be the method's fault, or the calculated collinear order may be no minimum.", "The remaining notes are on the crystal's structure and ground state.", "The crystal's relaxation began in space group R-3m with 14 atoms in the primitive cell, and didn't keep that symmetry.", "Against the structure on which the magnetic orders were first compared, the lowest one's relaxation strains the crystal by up to 7.6% and shifts atoms by up to 0.14 Å.", "Calculated moments can open a gap as narrow as this crystal's in one that is really a metal, as r²SCAN's do in TaSe₂, though a real gap may also be wider."]}, "run_times": {"this_calculation": ["r²SCAN single point with force-theorem magnetic anisotropy, stopped by an error, 3 runs (14 atoms, 60 k-points, spin-polarised): 30 to 62 s each on 16 vCPUs (AMD EPYC), summing to 2.2 min."]}}